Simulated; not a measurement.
{"formula": "HfTiO4", "space_group": "P-1", "property": "point defect", "of": {"defect": "Al on Ti's site"}, "method": {"name": "HSE06 supercell at one k-point, with the atoms relaxed from where r²SCAN left them after a search in PBEsol, and corrected for its size, with r²SCAN's changes of energy in a larger supercell of 192 atoms", "program": "VASP 6.6.1, with our DFT code for the band gap and the permittivities, and pydefect 0.10.1 for the correction", "known_error": "Only two deep acceptors' levels were checked, which were 0.06 and 0.13 eV deeper than measured; those tests had no larger supercell and no relaxation in the hybrid."}, "notes": ["Charges from +1 to −1 were calculated, in a supercell of 96 atoms whose images lie 10.7 Å apart. There, at one mean-value k-point, away from Γ, VASP relaxed 23 defect structures with PBEsol, and then, with r²SCAN, the best at each charge that the defect held. A relaxation stops, often at its first step in the second functional, once it is predicted to gain under 4 meV more in the first or 8 meV in the second, and that gain is counted. One that runs out of steps may have up to 50 meV left. The size correction (after Kumagai and Oba) uses a static permittivity of 18 to 30 by axis.", "This Al has no valence electron left to give once the defect's charge is −1, so at +1 the further holes are on the host's atoms. Only the nearest neighbours are listed, so longer bonds may be left out.", "In such a compound of Ti, HSE06's gap may be too wide as well as too narrow, and the levels' depths err with it.", "The remaining notes are on the crystal's structure and ground state.", "In a wide-gap oxide of Ti, V, Nb, Ta, Mo or W, the gap in r²SCAN is typically 0 to 15% below the measured edge of absorption, by our tests."], "caution": "Some of these results are doubtful; see the notes after them.", "values": {"host_band_gap_eV": 4.95, "stable_charges": [1, -1], "further_charges_may_be_stable": true, "transition_levels": [{"charges": "+1/-1", "above_valence_band_eV": 1.2, "below_conduction_band_eV": 3.75}]}, "structure": {"cell": {"a": 4.88, "b": 5.021, "c": 5.354, "alpha": 94.65, "beta": 92.22, "gamma": 94.22}, "sites": [["Hf", "2i", 0.0248, 0.2801, 0.2184], ["Ti", "2i", 0.473, 0.2427, 0.6911], ["O", "2i", 0.218, 0.0831, 0.8826], ["O", "2i", 0.2474, 0.5915, 0.0779], ["O", "2i", 0.2557, 0.524, 0.5628], ["O", "2i", 0.291, 0.0434, 0.3849]], "relaxed_in": "r²SCAN", "starting_structure": "an ordered model of a disordered alloy, made by putting other elements into a structure from the Materials Project or the Crystallography Open Database and relaxing it with the learned potential PET-OMat"}, "ground_state": {"method": "r²SCAN", "program": "our DFT code", "energy_above_hull_meV_per_atom": 16, "magnetic_order": "none"}, "notes_on_the_results": {"notes": ["VASP then relaxed the perfect cell and three of the defect's structures in HSE06, on the same lattice. The perfect cell's atoms moved by up to 0.02 Å, which gained 0.07 eV, and the defect's structures were given the same moves beforehand. The valence-band top is the perfect cell's highest level, moved by r²SCAN's step from its k-point to the true top. The gap of 4.95 eV is HSE06's by our DFT code on r²SCAN's structure, plus the 0.04 eV by which relaxing widened it at the cell's k-point. These values leave out spin–orbit coupling, which hardly changes the ground state's gap.", "With r²SCAN, VASP also relaxed the states that are stable or nearly so in a larger supercell, of 192 atoms whose images lie 13.5 Å apart, and corrected them likewise. That changed their energies by −0.02 eV at +1, −0.01 eV at 0 and +0.02 eV at −1. HSE06 wasn't run in that cell, and its energies at those charges are given the same changes.", "As the Fermi level rises through the gap, the defect's charge goes from +1 to −1. (+1/−1) lies 1.20 eV above the valence-band top and 3.75 eV below the conduction-band bottom. It takes more than one electron at once, but there the charge 0 lies 0.09 eV higher, so near that a negative U isn't shown.", "Counting from the valence-band top, the study from r²SCAN's energies, in HSE06's gap of 4.91 eV on r²SCAN's structure, has (+1/0) at 1.00 eV; (0/−1) at 1.09 eV.", "At a charge of −1, it has 6 O at 1.86 to 2.23 Å, where Ti had 6 O at 1.81 to 2.28 Å. At a charge of +1, it has 6 O at 1.79 to 2.16 Å, where Ti had 5 O at 1.81 to 1.98 Å, and lies 0.4 Å off the site, and one O atom has moved 0.9 Å off its site, and two O have formed a bond of 1.49 Å.", "The defect's own relaxation in HSE06 gained 0.04 eV at +1, 0.03 eV at 0 and 0.01 eV at −1.", "The following capture's numbers are only for information, and aren't settled, since one of its two states isn't counted as stable. At a charge of 0 the defect can capture an electron from the conduction-band bottom, which frees 3.84 eV. The atoms then move, by 3.4 amu^½ Å in mass-weighted distance, and give 1.42 eV to phonons, so the emission peaks at 2.42 eV. Of that relaxation, 0.31 eV is the correction for the cell's size, mostly for the ions' polarisation beyond it. The motion and its forces are only those within the cell. By the forces that set off that motion, the phonons' mean energy is 52 meV, and so the Huang–Rhys factor is 27. That makes the band 0.64 eV wide at half its height in the cold, and 0.73 eV at 300 K. The two states' parabolas cross 1.0 eV up, which is the classical barrier to capture without light. Any error in HSE06's gap passes into these energies. This capture is at the level (0/−1), 1.11 eV above the valence-band top and 3.84 eV below the conduction-band bottom. That isn't among the levels above, since the state at a charge of 0 misses being stable by 0.09 eV where it comes nearest. In that state, with one unpaired electron and 80% of the atoms' spin on one O, it has 6 O at 1.86 to 1.99 Å, where Ti had 5 O at 1.81 to 1.98 Å, and lies 0.3 Å off the site."]}, "run_times": {"this_property": ["Our DFT code, r²SCAN single point (12 atoms, 80 k-points): 9 s on 4 vCPUs (Intel Xeon 6975P-C).", "Our DFT code, HSE06 single point with band energies (12 atoms, 48 k-points, bands at 8 k-points): 93 s on 16 vCPUs (AMD EPYC).", "Our DFT code, r²SCAN single point with band energies (12 atoms, 160 k-points, bands at 4 k-points): 17 s on 4 vCPUs (Intel Xeon 6975P-C).", "Our DFT code, r²SCAN DFPT Γ-point phonons, permittivity and Born charges with their ground state (12 atoms, 80 k-points, further k-points of its own for the field's response): 1.7 min on 4 vCPUs (Intel Xeon Platinum 8488C).", "pydefect, finite-size charge corrections, 27 runs: 2 to 3 s each on 4 vCPUs, summing to 59 s.", "Its runs, timed or not, include those on the perfect crystal, and the semilocal search for the defect's structures."]}}